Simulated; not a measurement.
{"formula": "SbAsTe3", "space_group": "Pnma", "property": "refractive index and optical absorption", "method": {"name": "r²SCAN+rVV10 by independent particles, moved to HSE06's gap, without excitons, local fields, phonons or spin–orbit coupling", "program": "dft", "known_error": "In our tests on 54 crystals with direct gaps over 1.2 eV, it missed the refractive index measured below the gap by 3% on average, while Abbe numbers were about a quarter too high, and absorption near the edge was often only half the measured."}, "notes": ["Local fields would lower the index and the absorption most for light polarised perpendicular to its layers. In our tests on four layered semiconductors, that index less the one within the layers was 0.2 to 0.6 too high, so a large birefringence may be half the real one, and a small one many times too small or of the wrong sign. If p, d or f levels of Sb and Te form a band edge, spin–orbit coupling mixes them, which can shrink the spread between polarisations.", "Coordinates of k are in the reciprocal axes of the conventional cell.", "The remaining notes are on the crystal's structure and ground state.", "Without spin–orbit coupling, a narrow gap in r²SCAN+rVV10 of a compound of Sb, Te, Hg or Tl can be too wide as well as too narrow.", "With spin–orbit coupling a gap in r²SCAN+rVV10 is usually too narrow, so it needn't be nearer the real one than the gap without."], "caution": "Some of these results are doubtful; see the notes after them.", "values": {"refractive_index_at_long_wavelengths": 5.21, "electronic_permittivity": 27.1, "refractive_index_at_589_nm": 5.37, "refractive_index_at_589_nm_by_polarisation": {"along a": 5.88, "along b": 4.95, "along c": 5.72}, "birefringence_at_long_wavelengths": 1.07, "birefringence_at_589_nm": 0.931, "abbe_number": null, "onset_of_direct_absorption_at_1_per_μm_eV": 0.88, "onset_above_band_gap_eV": 0.16, "onset_of_direct_absorption_at_10_per_μm_eV": 1.15, "direct_absorption_at_589_nm_per_μm": 89, "efficiency_of_an_ideal_solar_cell_0.5_μm_thick_by_direct_absorption_percent": 20.8}, "structure": {"cell": {"a": 11.629, "b": 4.144, "c": 13.36}, "sites": [["Sb", "4c", 0.1664, 0.25, 0.0345], ["As", "4c", 0.0434, 0.25, 0.6205], ["Te", "4c", 0.1413, 0.25, 0.442], ["Te", "4c", 0.3241, 0.25, 0.2055], ["Te", "4c", 0.464, 0.25, 0.6371]], "relaxed_in": "r²SCAN+rVV10", "starting_structure": "a calculated one from the Alexandria database"}, "ground_state": {"method": "r²SCAN+rVV10", "program": "dft", "energy_above_hull_meV_per_atom": 31, "magnetic_order": "none"}, "notes_on_the_results": {"notes": ["Every transition is moved up by 0.23 eV, which makes the least direct gap 0.83 eV, as in HSE06. The band gap in HSE06 is 0.72 eV, and without phonons nothing is absorbed between the two.", "The transition across r²SCAN+rVV10's least direct gap, at a point near k = (0.29, 0, 0.05), is allowed: its Kane energy 2|p|²/m is 2.38 eV, as a mean over polarisations (7.0 along a, 0.00 along b and 0.09 along c). That is summed over the 2 transitions within about 0.03 eV of the lowest.", "Some polarisation reaches 1 per μm at 0.83 eV, and at 1.07 eV all of them do, a spread of 0.23 eV. By axis, it is first reached at 0.83 eV along a, 1.07 eV along b and 0.98 eV along c.", "Up to 8 eV, the mean ε₂, smoothed by 0.1 eV, has a peak of 45 at 2.0 eV.", "Light of 589 nm lies above the direct gap, so the index there is the real part of a complex one, which we haven't tested and which can change fast with the wavelength. The mean index doesn't rise from 656 nm to 486, where it is 6.05 and 4.05, so it has no Abbe number.", "Sunlight (AM1.5G) offers 59.7 mA/cm² above the band gap of 0.72 eV, of which a film 500 nm thick on a mirror, with no reflection at its front, absorbs 51.8 by direct transitions. With only the radiative loss of a perfect absorber with that gap, a film's efficiency would be 20.8%.", "Spin–orbit coupling, which is left out, narrows the least direct gap by 0.20 eV, and may move the onsets by as much.", "The onsets share the error of HSE06's gap. In our tests on 27 semiconductors to which it gave under 1 eV, HSE06 missed the measured gap by 0.2 eV on average.", "The remaining notes are on the crystal's structure and ground state.", "Another structure of this formula, one from Alexandria in space group Pnma too, whose strongest bonds, judged by their lengths, form chains, lies 20 meV per atom below the crystal.", "The ground state's band edges weren't searched for again with spin–orbit coupling, so its gap with that may be too wide."]}, "run_times": {"this_property": ["HSE06 single point with band energies (20 atoms, 24 k-points, bands at 9 k-points): 49 s on 32 vCPUs (AMD EPYC).", "r²SCAN+rVV10 single point with independent-particle optics (20 atoms, 48 k-points, 267 bands, k·p interpolation between the k-points): 51 s on 16 vCPUs (AMD EPYC).", "r²SCAN+rVV10 single point with independent-particle optics (20 atoms, 48 k-points, 1 k-point for the optics, 33 empty bands): 37 s on 16 vCPUs (AMD EPYC).", "Together these used 50 vCPU-minutes."]}}